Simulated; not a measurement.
{"formula": "Co2Ni", "space_group": "Cmcm", "property": "surface energy and work function", "of": {"face": "(0 0 1)", "termination": "Co2Ni, with Co2Ni at 1.99 Å beneath it as cut"}, "method": {"name": "r²SCAN on a slab", "program": "dft", "known_error": "In our r²SCAN tests on four faces of Fe and Ni, work functions were 0.25 to 1.0 eV too low, and Fe's mean surface energy matched measurement; other magnets' are untested."}, "notes": ["The slab was started in the crystal's magnetic order, and no other was tried at the face.", "The surface stress is rough: in our test on one face of a metal, it went from 0.8 to 1.9 N/m with the mesh and the thickness.", "The moments are sizes, for each element's outermost atoms, however deep those lie. Each is within a sphere whose radius is about 0.4 of its atom's shortest bond, so a change in that bond at the face changes the value by that alone.", "The cut breaks 25.1 Co–Co (2.43 to 2.46 Å), 25.1 Co–Ni (2.47 Å) and 6.3 Ni–Ni (2.43 Å) bonds per nm², for the two new faces together.", "The slab is bare and stoichiometric. A learned potential (PET-OMat) chose its cut and starting positions, from which r²SCAN relaxed it. A reconstruction may have been missed, and no other thickness was tried.", "The remaining notes are on the crystal's structure and ground state.", "r²SCAN puts the magnetic metals Cr, Fe and Co too low in energy beside many of their compounds, so one that has been made can seem unstable, most of all where that element is among its competing phases.", "r²SCAN can give a metal moments that are too large, or that the real one lacks, and can choose the wrong order."], "values": {"surface_energy_J_per_m2": 2.28, "work_function_eV": 4.96, "tensile_surface_stress_averaged_over_directions_N_per_m": 2.2, "outer_atoms_move_out_from_slab_middle_A": {"Co": -0.06, "Ni": 0.0}, "moment_within_spheres_of_topmost_atoms_μB": {"Co": 2.01, "Ni": 0.81}, "their_moment_within_spheres_in_the_crystal_μB": {"Co": 1.94, "Ni": 0.77}}, "structure": {"cell": {"a": 7.41, "b": 4.304, "c": 3.984}, "sites": [["Co", "8g", 0.1675, 0.1626, 0.25], ["Ni", "4c", 0, 0.6608, 0.25]], "relaxed_in": "r²SCAN", "starting_structure": "a calculated one from the Alexandria database", "slab": {"atoms": 18, "thickness_A": 12.0, "surface_cell": {"a": 4.28, "b": 4.28, "gamma": 119.7}}}, "ground_state": {"method": "r²SCAN", "program": "dft", "energy_above_hull_meV_per_atom": 15, "magnetic_order": "ferromagnetic"}, "run_times": {"this_property": ["The learned potential PET-OMat, first guess at the structure, which DFT may not use (6 atoms): 9 s on 4 vCPUs (AMD EPYC).", "The learned potential PET-OMat, screening and relaxations of candidate slabs, 3 runs (at most 96 atoms): from 37 s (1 face) to 2.2 min (12 faces) on 16 vCPUs (AMD EPYC), summing to 3.4 min.", "r²SCAN relaxation in a fixed cell, 5 runs (spin-polarised, cell with vacuum): from 37 s (18 atoms, 81 k-points, 4 steps) to 2.2 min (36 atoms, 50 k-points, 5 steps) on 16 vCPUs (AMD EPYC), summing to 6.3 min.", "r²SCAN single point, 10 runs (spin-polarised): from 17 s (6 atoms, 2,873 k-points) to 2.1 min (36 atoms, 98 k-points, cell with vacuum) on 16 vCPUs (AMD EPYC), summing to 10 min.", "Together these used 5.3 vCPU-hours.", "These runs were for 5 cuts of its faces together."]}}